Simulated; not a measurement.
{"series": "On β-ZrF₄(100), one Zr atom takes one acnac after another", "what_changes": "their number", "about": "These values are gathered from the members' own records, and the series may have further members that aren't given here. A pair of members is compared in the methods that have both. The methods disagree on it if two put it in opposite orders, each by more than any stated margin, and it's otherwise too close to tell if one is within that margin. Signs are counted likewise. A percentage is null where the mean size is within the margin. Agreement between methods doesn't show that they're right.", "quantities": [{"quantity": "the energy to take up the last ligand from its acid, in eV", "methods_and_checks": ["A model of a step in thermal atomic layer etching. Materials and reagents are varied systematically, so this pair needn't be a known or workable etch. Each value is the energy of its equation's right side less the left, so a large positive one is a very unfavourable step. What isn't in square brackets is a gas. Each gas is the one written molecule, though some would condense or form dimers, as those of Al and Ga do strongly. Plane-wave PAW DFT, with no zero-point terms. Learned potentials proposed the structures, r²SCAN+rVV10 converged them, and any other method is a single point on those. RPBE has no dispersion term, so can put a state that dispersion binds, as it does a large adsorbed molecule, far too high. This sort missed our check against the temperatures at which chlorosilanes and TiCl₄ begin to etch fluoride powders, which tests only an order. Over 17 cases, the energy of an atom's whole removal from one flat face in r²SCAN+rVV10 put 28 of 38 like pairs (74%) in the measured order, where the mark was 75% and chance gives 50%. Those cases rest on seven slabs, and no other ligand or sort of surface was tested. With two or more ligands on the atom, one search alone can miss a far lower form. "], "members": [{"member": "1", "note": "[surface] + Hacnac → [Zr with 1 acnac] + HF. acnac is 4-iminopent-2-en-2-olate.", "r²SCAN+rVV10": -1.01, "HSE06-D3(BJ)": -1.03, "rev-vdW-DF2": -0.8, "RPBE": 0.18, "ωB97M-V": -1.07}, {"member": "2", "note": "[Zr with 1 acnac] + Hacnac → [Zr with 2 acnac] + HF. acnac is 4-iminopent-2-en-2-olate. By a learned potential, the surface with 2 acnac on its Zr atom and 2 F fewer is metastable by about 0.3 eV. Its own record lists a doubt.", "r²SCAN+rVV10": 0.16, "HSE06-D3(BJ)": 0.12, "rev-vdW-DF2": 0.32, "RPBE": 1.56, "ωB97M-V": 0.04}, {"member": "3", "note": "[Zr with 2 acnac] + Hacnac → [Zr with 3 acnac] + HF. With 3 acnac, the Zr atom has moved 2.5 Å from its site, and is already partly removed. acnac is 4-iminopent-2-en-2-olate. By a learned potential, the surface with 3 acnac on its Zr atom and 3 F fewer is metastable by about 1.0 eV. Its own record lists a doubt.", "r²SCAN+rVV10": 0.5, "HSE06-D3(BJ)": 0.48, "rev-vdW-DF2": 0.4, "RPBE": 1.07, "ωB97M-V": 0.41}], "agreement": {"margin": 0.03, "all methods but RPBE": {"on_each_member's_sign": {"agree": 3, "disagree": 0}, "on_each_pair's_order": {"agree": 3, "disagree": 0}}, "all methods": {"on_each_member's_sign": {"agree": 2, "disagree": 1}, "on_each_pair's_order": {"agree": 2, "disagree": 1}}, "HSE06-D3(BJ) against r²SCAN+rVV10": {"on_each_member's_sign": {"agree": 3, "disagree": 0}, "on_each_pair's_order": {"agree": 3, "disagree": 0}, "mean_difference": -0.0267, "mean_absolute_difference_as_percent_of_the_mean_size": 4.8, "mean_absolute_difference_in_changes_between_members_as_percent_of_their_mean_size": 1.3}, "rev-vdW-DF2 against r²SCAN+rVV10": {"on_each_member's_sign": {"agree": 3, "disagree": 0}, "on_each_pair's_order": {"agree": 3, "disagree": 0}, "mean_difference": 0.09, "mean_absolute_difference_as_percent_of_the_mean_size": 28.1, "mean_absolute_difference_in_changes_between_members_as_percent_of_their_mean_size": 20.5}, "ωB97M-V against r²SCAN+rVV10": {"on_each_member's_sign": {"agree": 3, "disagree": 0}, "on_each_pair's_order": {"agree": 3, "disagree": 0}, "mean_difference": -0.09, "mean_absolute_difference_as_percent_of_the_mean_size": 16.2, "mean_absolute_difference_in_changes_between_members_as_percent_of_their_mean_size": 4.0}, "RPBE against r²SCAN+rVV10": {"on_each_member's_sign": {"agree": 2, "disagree": 1}, "on_each_pair's_order": {"agree": 2, "disagree": 1}, "mean_difference": 1.05, "mean_absolute_difference_as_percent_of_the_mean_size": 189.2, "mean_absolute_difference_in_changes_between_members_as_percent_of_their_mean_size": 55.0}}}, {"quantity": "the energy for the atom to leave with its ligands, in eV", "methods_and_checks": ["A model of a step in thermal atomic layer etching. Materials and reagents are varied systematically, so this pair needn't be a known or workable etch. Each value is the energy of its equation's right side less the left, so a large positive one is a very unfavourable step. What isn't in square brackets is a gas. Each gas is the one written molecule, though some would condense or form dimers, as those of Al and Ga do strongly. Plane-wave PAW DFT, with no zero-point terms. Learned potentials proposed the structures, r²SCAN+rVV10 converged them, and any other method is a single point on those. RPBE has no dispersion term, so can put a state that dispersion binds, as it does a large adsorbed molecule, far too high. This sort missed our check against the temperatures at which chlorosilanes and TiCl₄ begin to etch fluoride powders, which tests only an order. Over 17 cases, the energy of an atom's whole removal from one flat face in r²SCAN+rVV10 put 28 of 38 like pairs (74%) in the measured order, where the mark was 75% and chance gives 50%. Those cases rest on seven slabs, and no other ligand or sort of surface was tested. With two or more ligands on the atom, one search alone can miss a far lower form. "], "members": [{"member": "1", "note": "[Zr with 1 acnac] → [vacancy] + ZrF₃(acnac).", "r²SCAN+rVV10": 4.3, "HSE06-D3(BJ)": 3.95, "rev-vdW-DF2": 3.3, "RPBE": 0.67, "ωB97M-V": 4.36}, {"member": "2", "note": "[Zr with 2 acnac] → [vacancy] + ZrF₂(acnac)₂. By a learned potential, the surface with 2 acnac on its Zr atom and 2 F fewer is metastable by about 0.3 eV. Its own record lists a doubt.", "r²SCAN+rVV10": 4.22, "HSE06-D3(BJ)": 3.9, "rev-vdW-DF2": 3.14, "RPBE": -0.45, "ωB97M-V": 4.32}, {"member": "3", "note": "[Zr with 3 acnac] → [vacancy] + ZrF(acnac)₃. With 3 acnac, the Zr atom has moved 2.5 Å from its site, and is already partly removed. By a learned potential, the surface with 3 acnac on its Zr atom and 3 F fewer is metastable by about 1.0 eV. Its own record lists a doubt.", "r²SCAN+rVV10": 4.23, "HSE06-D3(BJ)": 3.94, "rev-vdW-DF2": 3.3, "RPBE": -0.5, "ωB97M-V": 4.36}], "agreement": {"margin": 0.03, "all methods but RPBE": {"on_each_member's_sign": {"agree": 3, "disagree": 0}, "on_each_pair's_order": {"agree": 1, "disagree": 0, "too_close_to_tell": 2}}, "all methods": {"on_each_member's_sign": {"agree": 1, "disagree": 2}, "on_each_pair's_order": {"agree": 1, "disagree": 1, "too_close_to_tell": 1}}, "HSE06-D3(BJ) against r²SCAN+rVV10": {"on_each_member's_sign": {"agree": 3, "disagree": 0}, "on_each_pair's_order": {"agree": 1, "disagree": 0, "too_close_to_tell": 2}, "mean_difference": -0.32, "mean_absolute_difference_as_percent_of_the_mean_size": 7.5, "mean_absolute_difference_in_changes_between_members_as_percent_of_their_mean_size": 75.0}, "rev-vdW-DF2 against r²SCAN+rVV10": {"on_each_member's_sign": {"agree": 3, "disagree": 0}, "on_each_pair's_order": {"agree": 1, "disagree": 0, "too_close_to_tell": 2}, "mean_difference": -1.0, "mean_absolute_difference_as_percent_of_the_mean_size": 23.6, "mean_absolute_difference_in_changes_between_members_as_percent_of_their_mean_size": 187.5}, "ωB97M-V against r²SCAN+rVV10": {"on_each_member's_sign": {"agree": 3, "disagree": 0}, "on_each_pair's_order": {"agree": 1, "disagree": 0, "too_close_to_tell": 2}, "mean_difference": 0.0967, "mean_absolute_difference_as_percent_of_the_mean_size": 2.3, "mean_absolute_difference_in_changes_between_members_as_percent_of_their_mean_size": 87.5}, "RPBE against r²SCAN+rVV10": {"on_each_member's_sign": {"agree": 1, "disagree": 2}, "on_each_pair's_order": {"agree": 2, "disagree": 0, "too_close_to_tell": 1}, "mean_difference": -4.34, "mean_absolute_difference_as_percent_of_the_mean_size": 102.2, "mean_absolute_difference_in_changes_between_members_as_percent_of_their_mean_size": 1375.0}}}, {"quantity": "the energy of the whole removal from this site, in eV", "methods_and_checks": ["A model of a step in thermal atomic layer etching. Materials and reagents are varied systematically, so this pair needn't be a known or workable etch. Each value is the energy of its equation's right side less the left, so a large positive one is a very unfavourable step. What isn't in square brackets is a gas. Each gas is the one written molecule, though some would condense or form dimers, as those of Al and Ga do strongly. Plane-wave PAW DFT, with no zero-point terms. Learned potentials proposed the structures, r²SCAN+rVV10 converged them, and any other method is a single point on those. RPBE has no dispersion term, so can put a state that dispersion binds, as it does a large adsorbed molecule, far too high. This sort missed our check against the temperatures at which chlorosilanes and TiCl₄ begin to etch fluoride powders, which tests only an order. Over 17 cases, the energy of an atom's whole removal from one flat face in r²SCAN+rVV10 put 28 of 38 like pairs (74%) in the measured order, where the mark was 75% and chance gives 50%. Those cases rest on seven slabs, and no other ligand or sort of surface was tested. With two or more ligands on the atom, one search alone can miss a far lower form. "], "members": [{"member": "1", "note": "[surface] + Hacnac → [vacancy] + ZrF₃(acnac) + HF.", "r²SCAN+rVV10": 3.29, "HSE06-D3(BJ)": 2.93, "rev-vdW-DF2": 2.5, "RPBE": 0.84, "ωB97M-V": 3.29}, {"member": "2", "note": "[surface] + 2 Hacnac → [vacancy] + ZrF₂(acnac)₂ + 2 HF. Its own record lists a doubt.", "r²SCAN+rVV10": 3.37, "HSE06-D3(BJ)": 3.0, "rev-vdW-DF2": 2.67, "RPBE": 1.28, "ωB97M-V": 3.3}, {"member": "3", "note": "[surface] + 3 Hacnac → [vacancy] + ZrF(acnac)₃ + 3 HF. Its own record lists a doubt.", "r²SCAN+rVV10": 3.88, "HSE06-D3(BJ)": 3.51, "rev-vdW-DF2": 3.23, "RPBE": 2.31, "ωB97M-V": 3.74}], "agreement": {"margin": 0.03, "all methods but RPBE": {"on_each_member's_sign": {"agree": 3, "disagree": 0}, "on_each_pair's_order": {"agree": 2, "disagree": 0, "too_close_to_tell": 1}}, "all methods": {"on_each_member's_sign": {"agree": 3, "disagree": 0}, "on_each_pair's_order": {"agree": 2, "disagree": 0, "too_close_to_tell": 1}}, "HSE06-D3(BJ) against r²SCAN+rVV10": {"on_each_member's_sign": {"agree": 3, "disagree": 0}, "on_each_pair's_order": {"agree": 3, "disagree": 0}, "mean_difference": -0.367, "mean_absolute_difference_as_percent_of_the_mean_size": 10.4, "mean_absolute_difference_in_changes_between_members_as_percent_of_their_mean_size": 1.7}, "rev-vdW-DF2 against r²SCAN+rVV10": {"on_each_member's_sign": {"agree": 3, "disagree": 0}, "on_each_pair's_order": {"agree": 3, "disagree": 0}, "mean_difference": -0.713, "mean_absolute_difference_as_percent_of_the_mean_size": 20.3, "mean_absolute_difference_in_changes_between_members_as_percent_of_their_mean_size": 23.7}, "ωB97M-V against r²SCAN+rVV10": {"on_each_member's_sign": {"agree": 3, "disagree": 0}, "on_each_pair's_order": {"agree": 2, "disagree": 0, "too_close_to_tell": 1}, "mean_difference": -0.07, "mean_absolute_difference_as_percent_of_the_mean_size": 2.0, "mean_absolute_difference_in_changes_between_members_as_percent_of_their_mean_size": 23.7}, "RPBE against r²SCAN+rVV10": {"on_each_member's_sign": {"agree": 3, "disagree": 0}, "on_each_pair's_order": {"agree": 3, "disagree": 0}, "mean_difference": -2.04, "mean_absolute_difference_as_percent_of_the_mean_size": 58.0, "mean_absolute_difference_in_changes_between_members_as_percent_of_their_mean_size": 149.2}}}, {"quantity": "the energy of the whole removal from the bulk crystal, in eV", "methods_and_checks": ["A model of a step in thermal atomic layer etching. Materials and reagents are varied systematically, so this pair needn't be a known or workable etch. Each value is the energy of its equation's right side less the left, so a large positive one is a very unfavourable step. What isn't in square brackets is a gas. Each gas is the one written molecule, though some would condense or form dimers, as those of Al and Ga do strongly. Plane-wave PAW DFT, with no zero-point terms. Learned potentials proposed the structures, r²SCAN+rVV10 converged them, and any other method is a single point on those. RPBE has no dispersion term, so can put a state that dispersion binds, as it does a large adsorbed molecule, far too high. This sort missed our check against the temperatures at which chlorosilanes and TiCl₄ begin to etch fluoride powders, which tests only an order. Over 17 cases, the energy of an atom's whole removal from one flat face in r²SCAN+rVV10 put 28 of 38 like pairs (74%) in the measured order, where the mark was 75% and chance gives 50%. Those cases rest on seven slabs, and no other ligand or sort of surface was tested. With two or more ligands on the atom, one search alone can miss a far lower form. "], "members": [{"member": "1", "note": "[Zr's share of the crystal] + Hacnac → ZrF₃(acnac) + HF.", "r²SCAN+rVV10": 2.43, "HSE06-D3(BJ)": 2.12, "rev-vdW-DF2": 1.83, "RPBE": 0.57, "ωB97M-V": 2.42}, {"member": "2", "note": "[Zr's share of the crystal] + 2 Hacnac → ZrF₂(acnac)₂ + 2 HF. Its own record lists a doubt.", "r²SCAN+rVV10": 2.51, "HSE06-D3(BJ)": 2.19, "rev-vdW-DF2": 1.99, "RPBE": 1.01, "ωB97M-V": 2.43}, {"member": "3", "note": "[Zr's share of the crystal] + 3 Hacnac → ZrF(acnac)₃ + 3 HF. Its own record lists a doubt.", "r²SCAN+rVV10": 3.02, "HSE06-D3(BJ)": 2.7, "rev-vdW-DF2": 2.55, "RPBE": 2.04, "ωB97M-V": 2.87}], "agreement": {"margin": 0.03, "all methods but RPBE": {"on_each_member's_sign": {"agree": 3, "disagree": 0}, "on_each_pair's_order": {"agree": 2, "disagree": 0, "too_close_to_tell": 1}}, "all methods": {"on_each_member's_sign": {"agree": 3, "disagree": 0}, "on_each_pair's_order": {"agree": 2, "disagree": 0, "too_close_to_tell": 1}}, "HSE06-D3(BJ) against r²SCAN+rVV10": {"on_each_member's_sign": {"agree": 3, "disagree": 0}, "on_each_pair's_order": {"agree": 3, "disagree": 0}, "mean_difference": -0.317, "mean_absolute_difference_as_percent_of_the_mean_size": 11.9, "mean_absolute_difference_in_changes_between_members_as_percent_of_their_mean_size": 1.7}, "rev-vdW-DF2 against r²SCAN+rVV10": {"on_each_member's_sign": {"agree": 3, "disagree": 0}, "on_each_pair's_order": {"agree": 3, "disagree": 0}, "mean_difference": -0.53, "mean_absolute_difference_as_percent_of_the_mean_size": 20.0, "mean_absolute_difference_in_changes_between_members_as_percent_of_their_mean_size": 22.0}, "ωB97M-V against r²SCAN+rVV10": {"on_each_member's_sign": {"agree": 3, "disagree": 0}, "on_each_pair's_order": {"agree": 2, "disagree": 0, "too_close_to_tell": 1}, "mean_difference": -0.08, "mean_absolute_difference_as_percent_of_the_mean_size": 3.0, "mean_absolute_difference_in_changes_between_members_as_percent_of_their_mean_size": 23.7}, "RPBE against r²SCAN+rVV10": {"on_each_member's_sign": {"agree": 3, "disagree": 0}, "on_each_pair's_order": {"agree": 3, "disagree": 0}, "mean_difference": -1.45, "mean_absolute_difference_as_percent_of_the_mean_size": 54.5, "mean_absolute_difference_in_changes_between_members_as_percent_of_their_mean_size": 149.2}}}]}